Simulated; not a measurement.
{"formula": "NiSc2NpO8", "space_group": "C2/m", "property": "effective masses", "method": {"name": "r²SCAN+U without spin–orbit coupling or phonons, as the bare bands' conductivity masses, averaged over each edge's carriers at 300 K", "program": "The DFT code and BoltzTraP2 26.3.1"}, "notes": ["A carrier's mass is the harmonic mean over directions.", "The distance to the next band is the least at one k-point, among the states within 0.1 eV of the edge.", "A density-of-states mass is that of one band with both spins which would hold as many carriers.", "The moments are held in their order, which a real crystal may have lost at 300 K. Another order, even of nearly the same energy, can halve or double a heavy mass.", "These masses can depend strongly on the U, and with the same U two codes differed by a quarter in one of our tests. Real carriers in such a crystal may hop as small polarons, which are left out.", "In reality an actinide's 5f bands are much changed by spin–orbit coupling and by correlation, which are left out, so the figures for any edge that is made of them are only a rough guide.", "Coordinates of k are in the reciprocal axes of the conventional cell.", "The remaining notes are on the crystal's structure and ground state.", "In our tests on oxides, the gap in r²SCAN with a U missed measured ones by 0.5 eV on average, and was about as often too wide as too narrow.", "r²SCAN+U can choose the wrong magnetic order, or give one to a crystal that really has none."], "caution": "Some of these results are doubtful; see the notes after them.", "values": {"electron_mass_mₑ": 1.1, "electron_masses_by_direction_mₑ": {"along b": 0.58, "at 14° from the normal to the ab plane": 1.4, "at 14° from a": 4.9}, "electron_density_of_states_mass_mₑ": 0.93, "effective_density_of_conduction_states_at_300_K_per_cm3": 2.2e+19, "conduction_bottom_at": "zone-boundary point k = (1, 0, −0.5)", "distance_to_the_next_conduction_band_of_its_spin_eV": 0.09, "distance_to_the_conduction_bottom_of_the_other_spin_eV": 0.19, "hole_mass_mₑ": 3.1, "hole_masses_by_direction_mₑ": {"along b": 2.2, "at 22° from the normal to the ab plane": 2.3, "at 18° from [10−1]": 15}, "hole_density_of_states_mass_mₑ": 3.5, "effective_density_of_valence_states_at_300_K_per_cm3": 1.6e+20, "valence_top_at": "Γ", "distance_to_the_next_valence_band_of_its_spin_eV": 0.31, "distance_to_the_valence_top_of_the_other_spin_eV": 0.02}, "structure": {"cell": {"a": 6.928, "b": 6.532, "c": 6.408, "beta": 94.68}, "sites": [["Ni", "2a", 0, 0, 0], ["Sc", "4i", 0.4764, 0, 0.2286], ["Np", "2c", 0, 0, 0.5], ["O", "4g", 0, 0.291, 0], ["O", "4h", 0, 0.3034, 0.5], ["O", "4i", 0.1774, 0, 0.2373], ["O", "4i", 0.1984, 0, 0.723]], "relaxed_in": "r²SCAN+U (U = 2.4 eV on Ni)", "starting_structure": "a calculated one from the Alexandria database"}, "ground_state": {"method": "r²SCAN+U", "program": "dft", "energy_above_hull_meV_per_atom": 126, "magnetic_order": "ferromagnetic", "kind_of_order_is_decided_in_this_method": false}, "notes_on_the_results": {"notes": ["The gap of these bands, 0.56 eV, is well under HSE06's, 1.88, but HSE06 can overstate the gaps of such compounds, so either may be the nearer.", "The real crystal may be a metal, without these band edges.", "The remaining notes are on the crystal's structure and ground state.", "The magnetic order is undecided, since the lowest states are too close to rank with confidence.", "The gap depends on the order: in r²SCAN+U and on the same k-points, another state, with opposed spins and no net moment, has a gap that is 0.15 eV wider."], "on_the_method": {"known_error": "We have no test on magnets or on bands as narrow as its holes', whose masses depend strongly on the functional and the U, and whose real carriers often hop as small polarons."}}, "run_times": {"this_property": ["r²SCAN+U single point with band energies, 5 runs (12 atoms, 256 k-points, spin-polarised): from 43 s (bands at 115 k-points) to 72 s (bands at 293 k-points) on 16 vCPUs (Intel Xeon), summing to 4.5 min.", "BoltzTraP2, band interpolation and Boltzmann transport (12 atoms, 7 bands, 631 irreducible k-points): 14 s on 4 vCPUs (AMD EPYC).", "Together these used 73 vCPU-minutes."]}}